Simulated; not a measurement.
{"formula": "InSnVF6", "space_group": "P1", "property": "relaxed structure and formation energy", "method": {"name": "r²SCAN+U+rVV10 (U = 1 eV on V)", "program": "dft", "known_error": "On oxides and halides with a U in our tests, it missed measured formation enthalpies by 0.03 eV per atom and volumes by 2% on average; but in 131 F-rich crystals, r²SCAN+rVV10, mostly without a U, made every volume smaller than the measured one, by 6% on average. Its competing phases and elements may have used any of our builds. Put on one zero, their energies agreed within 0.13 meV per atom in nine of ten, but about one magnetic run in fifty ended in another state."}, "notes": ["The values with spin–orbit coupling rest on a further run, with no atom moved and the spins started along c. All the others leave it out.", "The hull is built from a list of measured and predicted phases of these elements, in the same method. Most of those were relaxed by a learned potential and then loosely by DFT, which in a few left the potential's cell as it was.", "The energies of the metals with a U, and of O₂, F₂ and Cl₂, each have a shift that is fitted to measured formation enthalpies.", "In our tests on fluorides of Cr and Co, the method favoured the metal's higher valence by about 0.2 eV per metal atom, which bears on the energy above the hull.", "A label such as F1 counts that element's sites, in the structure's order.", "Our list of phases has no other structure of this formula, so none was compared.", "In our tests on five chlorides and bromides, the gap in r²SCAN with a U was up to 1.5 eV too narrow. We have tested no fluoride, whose gap may be several eV too narrow.", "r²SCAN+U+rVV10 can choose the wrong magnetic order, or give one to a crystal that really has none."], "caution": "Some of these results are doubtful; see the notes after them.", "values": {"formation_energy_eV_per_atom": -2.591, "energy_above_hull_meV_per_atom": 80, "band_gap_eV": 1.63, "gap_is_direct": false, "least_direct_gap_eV": 1.7, "density_g_per_cm3": 4.69, "volume_Å3_per_atom": 15.67, "magnetic_order": "ferromagnetic", "kind_of_order_is_decided_in_this_method": false, "net_moment_μB_per_formula_unit": 2.0, "formation_energy_with_spin_orbit_eV_per_atom": -2.585, "band_gap_with_spin_orbit_eV": 1.63, "dimensions_of_bonding": 2, "is_polar": true, "nearest_neighbours_Å": {"V–F": 1.87, "Sn–F": 2.18, "In–F": 2.42}, "neighbours": {"In": "5 F at 2.42 to 2.86 Å [1 more F at 3.14 Å]", "Sn": "5 F at 2.18 to 2.51 Å", "V": "6 F at 1.87 to 2.01 Å [VF₆ octahedron, angles 78 to 99°]", "F1": "1 V at 1.87 Å and 1 In at 2.42 Å (V–F–In 168°)", "F2 and F3": "1 V at 1.94 to 2.00 Å, 1 Sn at 2.28 to 2.51 Å and 1 In at 2.53 to 2.58 Å", "F4 and F5": "1 V at 1.91 to 2.01 Å, 1 Sn at 2.18 to 2.37 Å (V–F–Sn 112 to 114°) and 1 In at 2.83 to 2.86 Å", "F6": "1 V at 1.98 Å and 1 Sn at 2.20 Å (V–F–Sn 96°)"}, "shortest_distances_of_other_pairs_Å": {"Sn–V": 3.11, "In–V": 3.79, "In–Sn": 3.9}, "lowest_mixture_of_other_formulas": [{"formula": "InF3", "space_group": "Pnma", "share_of_atoms": 0.444, "formation_energy_eV_per_atom": -2.819, "structure_is_by_analogy": true}, {"formula": "VF3", "space_group": "R-3c", "share_of_atoms": 0.444, "formation_energy_eV_per_atom": -3.19, "structure_is_from": "the Materials Project"}, {"formula": "Sn", "share_of_atoms": 0.111}], "energy_above_that_mixture_meV_per_atom": 80}, "structure": {"cell": {"a": 4.821, "b": 5.713, "c": 5.623, "alpha": 114.36, "beta": 88.95, "gamma": 91.22}, "sites": [["In", "1a", 0, 0, 0], ["Sn", "1a", 0.4684, 0.331, 0.6518], ["V", "1a", 0.5683, 0.6702, 0.3449], ["F", "1a", 0.2888, 0.8154, 0.2246], ["F", "1a", 0.3854, 0.7736, 0.6814], ["F", "1a", 0.3785, 0.3293, 0.2545], ["F", "1a", 0.7585, 0.0163, 0.4694], ["F", "1a", 0.7595, 0.5447, 0.016], ["F", "1a", 0.808, 0.5083, 0.514]], "relaxed_in": "r²SCAN+U+rVV10 (U = 1 eV on V)", "before_relaxation": {"source": "a calculated one from the Alexandria database", "space_group": "P1", "cell": {"a": 5.19, "b": 5.883, "c": 5.884, "alpha": 117.34, "beta": 90.52, "gamma": 90.47}, "sites": [["In", "1a", 0, 0, 0], ["Sn", "1a", 0.4681, 0.3292, 0.6574], ["V", "1a", 0.5398, 0.6693, 0.338], ["F", "1a", 0.3121, 0.7644, 0.1359], ["F", "1a", 0.3442, 0.862, 0.6463], ["F", "1a", 0.3468, 0.3424, 0.2636], ["F", "1a", 0.7348, 0.0127, 0.4523], ["F", "1a", 0.7379, 0.4803, 0.0202], ["F", "1a", 0.7535, 0.5499, 0.5488]]}}, "notes_on_the_results": {"notes": ["DFT reaches this structure both by itself and after a learned potential has taken the relaxation's first steps. No distortion of lower symmetry was looked for, except any that an order of spins or orbitals brings, so the crystal may be unstable against one.", "Another state ties with parallel spins, which are shown by convention.", "The lowest orders that were compared lie within 1 meV per magnetic atom of each other, so in this method the crystal would order only below about 10 K, if at all, unless other pairs of spins couple more strongly.", "The crystal's relaxation moved far from the starting structure.", "Through its 5 F, In shares an edge with 1 V, and corners with 4 Sn and 3 V. Through its 5 F, Sn shares a face with 1 V, and corners with 4 In and 2 V. Through its 6 F, V shares a face with 1 Sn, an edge with 1 In, and corners with 3 In and 2 Sn.", "The strongest bonds, judged by their lengths, form layers, and the shortest contact between those is In–F at 2.83 Å.", "The formation energy is relative to fcc In, grey Sn, V's fitted energy and F₂'s fitted energy.", "The InF₃ in the mixture lies 9 meV per atom below a measured form, which is in space group R-3c (COD 1535574).", "The magnetic order is undecided, since the lowest states are too close to rank with confidence.", "The gap depends on the order: in r²SCAN+U+rVV10 and on the same k-points, another state, with opposed spins and no net moment, has a gap that is 0.08 eV wider.", "Occupations of the d shells' natural orbitals, out of 1 for each spin, with U = 1 eV on V: V, majority 0.99 × 2, 0.23, 0.18, 0.12 and minority 0.19, 0.16, 0.10, 0.07, 0.06.", "The electrons with a U may settle in several states, and this is the lowest that a search found in this cell.", "The band gap is indirect, from a point near k = (0.19, −0.38, 0.33) to Γ. Both edges of the gap belong to the majority spin. The least direct gap within one spin lies at a point near k = (0.19, −0.4, 0.26). Here k is in the reciprocal axes of the conventional cell."]}, "run_times": {"relaxation_and_ground_state": ["The learned potential PET-OMat, first guess at the structure, which DFT may not use (9 atoms): 12 s on 4 vCPUs (AMD EPYC).", "r²SCAN+U+rVV10 single point, 10 runs (9 atoms): from 13 s (36 k-points, spin-polarised, light settings) to 45 s (4×4×4 k-mesh, spin-polarised) on 4 vCPUs (AMD EPYC), summing to 4.6 min.", "r²SCAN+U+rVV10 single point, 13 runs (spin-polarised, light settings): from 9 s (18 atoms, 32 k-points) to 26 s (18 atoms, 108 k-points) on 16 vCPUs (AMD EPYC), summing to 3.5 min.", "r²SCAN+U+rVV10 search for the lowest filling of the orbitals, 3 runs (9 atoms, 3×3×3 k-mesh, spin-polarised, light settings): 25 to 96 s each on 4 vCPUs (AMD EPYC), summing to 3.2 min.", "r²SCAN+U+rVV10 relaxation, 7 runs (spin-polarised): from 11 s (9 atoms, 48 k-points, 2 steps) to 60 s (18 atoms, 144 k-points, 2 steps) on 16 vCPUs (AMD EPYC), summing to 3.8 min.", "r²SCAN+U+rVV10 single point with band energies, 2 runs (9 atoms, 288 k-points, spin-polarised): 22 s (bands at 59 k-points) and 35 s (bands at 246 k-points) on 16 vCPUs (AMD EPYC).", "r²SCAN+U+rVV10 single point with band energies (9 atoms, 48 k-points, bands at 18 k-points, spin-polarised): 20 s on 4 vCPUs (AMD EPYC).", "r²SCAN+U+rVV10+SOC single point with band energies (9 atoms, 48 k-points, bands at 18 k-points): 54 s on 16 vCPUs (AMD EPYC).", "Together these used 3.0 vCPU-hours."]}}